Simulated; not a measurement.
{"formula": "ZnNiPt2O6", "space_group": "Cmmm", "property": "quasiparticle band gap", "method": {"name": "G₀W₀ from r²SCAN with the DFT code's correction for the incomplete basis and the self-energy's off-diagonal terms, without phonons or spin–orbit coupling, but for the values that name the coupling", "program": "The DFT code, with the basis correction and the off-diagonal terms from", "known_error": "In our tests on 9 compounds of Fe, Co or Ni, G₀W₀ from r²SCAN with the basis correction and the self-energy's diagonal alone missed 9 measured band gaps by 0.3 eV on average (by 35% in the median) and by 0.4 at worst, and was too wide in 8 and too narrow in 1. Spin–orbit coupling was included in 7 of those tests. This record also has the off-diagonal terms, which usually narrow the gaps of Zn's oxides. With them, we have no test against measurement on like compounds."}, "notes": ["If the gap lies between d levels of Ni, it is among the least sure in GW, and can change by over 0.5 eV with the functional that GW starts from.", "For the gap with spin–orbit coupling, each band edge is moved as the coupling moves it in r²SCAN.", "Coordinates of k are in the reciprocal axes of the conventional cell."], "values": {"band_gap_eV": 1.52, "gap_type": "direct, or nearly so", "valence_top_at": "near k = (0, 0.74, 0.5)", "conduction_bottom_at": "near k = (0, 0.74, 0.5)", "least_direct_gap_eV": 1.52, "numerical_error_eV": 0.25, "quasiparticle_weight_at_valence_top": 0.64, "quasiparticle_weight_at_conduction_bottom": 0.71, "gap_between_the_same_states_in_r²SCAN_eV": 0.9, "gap_between_the_same_states_with_bare_exchange_eV": 11.7, "band_gap_with_spin_orbit_eV": 1.51, "valence_top_with_spin_orbit_at": "zone-boundary point k = (0, 1, 0.5)", "conduction_bottom_with_spin_orbit_at": "zone-boundary point k = (0, 1, 0.5)", "least_direct_gap_with_spin_orbit_eV": 1.51}, "structure": {"cell": {"a": 6.932, "b": 9.758, "c": 3.136}, "sites": [["Zn", "2a", 0, 0, 0], ["Ni", "2b", 0.5, 0, 0], ["Pt", "4f", 0.25, 0.25, 0.5], ["O", "4j", 0, 0.1448, 0.5], ["O", "8p", 0.1971, 0.3739, 0]], "relaxed_in": "r²SCAN+U (U = 2.4 eV on Ni)", "starting_structure": "a calculated one, made by putting other elements into a structure from the Materials Project or the Crystallography Open Database and relaxing it with the learned potential PET-OMat"}, "ground_state": {"method": "r²SCAN+U", "program": "dft", "energy_above_hull_meV_per_atom": 51, "band_gap_eV": 1.19, "band_gap_with_spin_orbit_eV": 1.23, "magnetic_order": "none"}, "notes_on_the_results": {"notes": ["G₀W₀ starts from r²SCAN without the U, whose gap on this structure is 0.87 eV.", "Other k-points, in another valley or along a flat band, lie so near an edge in energy that whether the gap is direct is too close to tell. Taken at face value, the valence band is about as high at a point near k = (0.75, 0, 0.5) as at a point near k = (0, 0.74, 0.5), and the conduction band is 0.06 eV higher at a point near k = (0.5, 0.5, 0.4) than at a point near k = (0, 0.74, 0.5).", "In r²SCAN+U the valence-band top lies elsewhere, at Γ. G₀W₀ puts the band there 0.56 eV below its own top.", "On 360 k-points, with the screening and the empty bands cut off at 100 eV, G₀W₀'s gap is an unconverged 1.51 eV between the two states that form the edges with the basis correction, but before the bands mix. Extrapolating the mesh, from 128 and 360 points, changes that by 0.00 eV. The DFT code's own correction for the incomplete basis, taken from two further runs on 128 k-points, one without it and one with it and with the program's own choice of bands and screening cutoff, changes it by −0.02 eV. The self-energy's off-diagonal terms, which let the bands mix, are from one more run on that mesh, and change the gap by +0.03 eV. The numerical error is about ±0.25 eV, mostly from the basis. The basis's share of that error isn't measured for this crystal, but is taken as 40% of the correction, and at least 0.25 eV. That of the mixing isn't estimated, and is left out.", "Where r²SCAN mixes Zn's filled 3d levels into the valence top, the off-diagonal terms can undo part of that and raise the top, though no second code has checked by how much.", "The weights Z, the gaps between the same states and any remark on the bands' order are for the states before they mix.", "The compact d levels of Ni, Pt and Zn converge very slowly with the basis in GW, so where they form a band edge, the gap rests on the DFT code's correction for that basis, and may be off by a few tenths of an eV. Its accuracy isn't established for Pt and Zn, where the error may be larger.", "Spin–orbit coupling changes r²SCAN's gap by under 0.02 eV.", "The quasiparticle equation is linearised, but for the off-diagonal terms' effect, which is the difference between its roots with and without them. The weights Z are from the runs without the basis correction.", "The DFT code gives the quasiparticle levels and their correction for the basis, and our own scripts extrapolate them in k-points and interpolate them onto a denser mesh of k-points."]}, "run_times": {"this_property": ["G₀W₀@r²SCAN quasiparticle energies with their ground state (10 atoms, 64 k-points, 292 bands, 100 eV screening cutoff): 43 s on 4 vCPUs (Intel Xeon).", "G₀W₀@r²SCAN quasiparticle energies with their ground state (10 atoms, 128 k-points, 292 bands, 100 eV screening cutoff): 22 s on 16 vCPUs (AMD EPYC).", "G₀W₀@r²SCAN quasiparticle energies with their ground state (10 atoms, 360 k-points, 292 bands, 100 eV screening cutoff): 68 s on 60 vCPUs (Intel Xeon).", "r²SCAN+U single point with band energies, 3 runs (10 atoms, 384 k-points): from 19 s (bands at 1 k-point) to 25 s (bands at 61 k-points) on 4 vCPUs (Intel Xeon), summing to 64 s.", "G₀W₀@r²SCAN quasiparticle energies without the basis correction, with their ground state (10 atoms, 128 k-points, 292 bands, 100 eV screening cutoff): 36 s on 16 vCPUs (Intel Xeon).", "G₀W₀@r²SCAN quasiparticle energies with the basis correction, with their ground state (10 atoms, 128 k-points, 216 bands, 100 eV screening cutoff): 43 s on 16 vCPUs (Intel Xeon).", "G₀W₀@r²SCAN quasiparticle energies with the basis correction and off-diagonal terms, with their ground state (10 atoms, 128 k-points, 216 bands, 100 eV screening cutoff): 41 s on 16 vCPUs (Intel Xeon).", "r²SCAN single point, 2 runs (10 atoms): 6 s (96 k-points) and 10 s (384 k-points) on 4 vCPUs (AMD EPYC).", "r²SCAN single point with band energies (10 atoms, 240 k-points, bands at 197 k-points): 10 s on 16 vCPUs (AMD EPYC).", "r²SCAN single point with band energies, 2 runs (10 atoms, 240 k-points): 10 s (bands at 10 k-points) and 11 s (bands at 25 k-points) on 4 vCPUs (AMD EPYC).", "r²SCAN+SOC single point with band energies (10 atoms, 144 k-points, with a search for the band edges over many further k-points): 8 s on 16 vCPUs (Intel Xeon).", "r²SCAN single point with band energies (10 atoms, 240 k-points, bands at 1 k-point): 11 s on 4 vCPUs (Intel Xeon).", "Together these used 2.0 vCPU-hours."]}}